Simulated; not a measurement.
{"formula": "SrZnOTe", "space_group": "Pnma", "property": "electric field gradients and quadrupole couplings", "method": {"name": "r²SCAN", "program": "dft", "known_error": "In our tests on 74 crystals, 83 quadrupole couplings of various elements lay typically 10% from the measured ones, and within 25% four times in five, though small ones can be far off."}, "notes": ["The gradients are for atoms at rest. Vzz is the tensor's principal value of largest size. A coupling is the size of eQVzz/h, for the isotope's tabulated quadrupole moment Q (Stone, IAEA, INDC(NDS)-0833, 2021).", "Spin–orbit coupling is left out, which can move the gradients at and beside Te. In our tests it moved some heavy elements' by next to nothing, and Bi's in Bi₂Se₃ by over half.", "The remaining notes are on the crystal's structure and ground state.", "The gap of an oxide of Zn, Cd, In or tetravalent Sn in r²SCAN is often half the real one.", "With spin–orbit coupling a gap in r²SCAN is usually too narrow, so it needn't be nearer the real one than the gap without."], "caution": "The crystal's structure or ground state is in some doubt; see the notes after the results.", "structure": {"cell": {"a": 6.432, "b": 4.286, "c": 13.772}, "sites": [["Sr", "4c", 0.2323, 0.25, 0.1108], ["Zn", "4c", 0.1388, 0.25, 0.802], ["O", "4c", 0.3312, 0.25, 0.6924], ["Te", "4c", 0.2353, 0.25, 0.4075]], "relaxed_in": "r²SCAN", "starting_structure": "a calculated one from the Open Quantum Materials Database"}, "values": {"sites": {"Sr": {"Vzz_1e21_V_per_m2": -8.45, "asymmetry": 0.78, "isotope": "87Sr", "quadrupole_coupling_size_MHz": 62.3, "highest_NQR_line_MHz": 9.87}, "Zn": {"Vzz_1e21_V_per_m2": -7.9, "asymmetry": 0.15, "Vzz_axis": "at 23° to its shortest bond (to O)", "isotope": "67Zn", "quadrupole_coupling_size_MHz": 23.3, "highest_NQR_line_MHz": 6.96}, "O": {"Vzz_1e21_V_per_m2": 8.12, "asymmetry": 0.39, "isotope": "17O", "quadrupole_coupling_size_MHz": 5.03, "highest_NQR_line_MHz": 1.47}, "Te": {"Vzz_1e21_V_per_m2": -16.8, "asymmetry": 0.28}}}, "ground_state": {"method": "r²SCAN", "program": "dft", "energy_above_hull_meV_per_atom": 47, "magnetic_order": "none"}, "notes_on_the_results": {"notes": ["Among the atoms of Zn, Vzz lies along 2 different directions.", "The remaining notes are on the crystal's structure and ground state.", "Another structure of this formula, one from OQMD in space group P6_3mc, lies 34 meV per atom below the crystal."]}, "run_times": {"this_property": ["r²SCAN single point with electric field gradients (16 atoms, 96 k-points): 27 s on 4 vCPUs (AMD EPYC)."]}}